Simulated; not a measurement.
{"material": "amorphous Si₀.₅Y₀.₅O₁.₅N₀.₁₇ on GaN", "family": "amorphous insulators on GaN and silicon carbide", "design": {"channel": "GaN", "host": "Si", "guest": "Y", "share": 0.5, "nitrogen": 0.1}, "what": "one periodic stack of amorphous Si₀.₅Y₀.₅O₁.₅N₀.₁₇ and GaN(0001), with two interfaces", "formula": "Ga120Y22H18N128O74Si22", "method": "Quenched from the melt with the learned potential PET-MAD, and partly relaxed in r²SCAN with the channel's inner planes held. The barriers use this stack's line-up, HSE06 edges for the channel, and dielectric-dependent PBE0 edges for the vibrating glass. The channel is two mirrored halves, whose backs are capped with hydrogen and face each other across a gap.", "check_against_measurements": {"summary": "Barriers for holes were compared with 18 photoemission values from three groups, mostly of simple oxides on GaN. A change of insulator within one group's values was 0.63 eV off, against 1.03 eV for predicting no change, but among the metal oxides alone it was hardly better than predicting no change. Barriers for electrons failed the same check (1.6 eV off, no better than no change), and oxynitrides, the interface's own dipole and the other properties are unchecked.", "properties": {"barrier for holes": {"bar": "missed, with an error in a change of 0.63 eV, where 0.5 was allowed and predicting no change gives 1.03", "least_change_taken_as_resolved": "0.65 eV"}}, "failed": {"barrier for electrons": "an error in a change of 1.63 eV, against a bar of 0.50 and 1.60 for predicting no change"}}, "known_limit": "Against 12 measured cases on GaN and SiC, ten of this method's conduction edges were within about 0.8 eV, as often high as low. MgO's was about 3 eV too low, and that of an oxide of Al and Ti 1.5 eV too high. So a change in the barrier for electrons between insulators was no better than predicting none.", "caveats": ["By our own rule, a cell is partly crystallised if its cations' strongest Bragg peak is over half a perfect crystal's. Glassy ones have 0.15 to 0.4 of it, and some lie between.", "The hybrid's gaps of these glasses can miss those of real films by about 2 eV either way. Silica's is 9.9 eV against a measured 8.9 (Afanas'ev and Stesmans, 2000), and MgO's barriers on GaN are 2.3 eV for holes and 0.1 for electrons, against a measured 1.2 and 2.8 (Supardan and colleagues, 2019)."], "against_photoemission": "This very pair wasn't compared. In the check's SiO₂ on GaN, the barrier for holes is within 0.1 eV of the median of 2 series of measurements (whose values span 1.2 eV). Nitrogen moves the valence edge, and this design may miss by another amount.", "quench_ps": 13.8, "partly_crystallised": false, "strongest_bragg_peak_of_the_cations": 0.28, "barriers_ev": {"electrons": 2.626, "holes": 0.724}, "r2scan_gap_at_one_k_point_ev": 1.902, "largest_force_left_ev_angstrom": 0.125, "structure_from_learned_potential": {"lattice_angstrom": [[9.567, 5.524, 0.0], [-9.567, 5.524, 0.0], [0.0, 0.0, 46.631]], "sites_fractional": [["Ga", 0.993, 0.4874, 0.6013], ["Ga", 0.1538, 0.8381, 0.6019], ["Ga", 0.9989, 0.9783, 0.6016], ["Ga", 0.1588, 0.3182, 0.6046], ["Ga", 0.3225, 0.6582, 0.6038], ["Ga", 0.3367, 0.1647, 0.5999], ["Ga", 0.4986, 0.4934, 0.6052], ["Ga", 0.6669, 0.8234, 0.602], ["Ga", 0.4975, 0.9876, 0.5987], ["Ga", 0.6634, 0.3255, 0.6019], ["Ga", 0.8295, 0.652, 0.5978], ["Ga", 0.8285, 0.157, 0.6025], ["N", 0.1595, 0.6665, 0.5903], ["N", 0.33, 0.9918, 0.588], ["N", 0.1619, 0.1552, 0.5889], ["N", 0.327, 0.4909, 0.5911], ["N", 0.4948, 0.8175, 0.5882], ["N", 0.5004, 0.3333, 0.5876], ["N", 0.6622, 0.6567, 0.5886], ["N", 0.8353, 0.9904, 0.5887], ["N", 0.6619, 0.1586, 0.5871], ["N", 0.8294, 0.4855, 0.5865], ["N", 0.9889, 0.8178, 0.5837], ["N", 0.9978, 0.3228, 0.5884], ["Ga", 0.1658, 0.6672, 0.547], ["Ga", 0.3327, 0.9988, 0.5457], ["Ga", 0.1655, 0.1656, 0.5465], ["Ga", 0.3327, 0.4984, 0.5476], ["Ga", 0.4992, 0.8303, 0.546], ["Ga", 0.5009, 0.3346, 0.5461], ["Ga", 0.6654, 0.6653, 0.5462], ["Ga", 0.834, 0.9989, 0.5466], ["Ga", 0.6668, 0.1668, 0.5458], ["Ga", 0.833, 0.4975, 0.5452], ["Ga", 0.9992, 0.8323, 0.5437], ["Ga", 1.0, 0.3314, 0.5464], ["N", 0.0, 0.5, 0.5323], ["N", 0.1667, 0.8333, 0.5323], ["N", 0.0, 0.0, 0.5323], ["N", 0.1667, 0.3333, 0.5323], ["N", 0.3333, 0.6667, 0.5323], ["N", 0.3333, 0.1667, 0.5323], ["N", 0.5, 0.5, 0.5323], ["N", 0.6667, 0.8333, 0.5323], ["N", 0.5, 0.0, 0.5323], ["N", 0.6667, 0.3333, 0.5323], ["N", 0.8333, 0.6667, 0.5323], ["N", 0.8333, 0.1667, 0.5323], ["Ga", 0.0, 0.5, 0.4903], ["Ga", 0.1667, 0.8333, 0.4903], ["Ga", 0.0, 0.0, 0.4903], ["Ga", 0.1667, 0.3333, 0.4903], ["Ga", 0.3333, 0.6667, 0.4903], ["Ga", 0.3333, 0.1667, 0.4903], ["Ga", 0.5, 0.5, 0.4903], ["Ga", 0.6667, 0.8333, 0.4903], ["Ga", 0.5, 0.0, 0.4903], ["Ga", 0.6667, 0.3333, 0.4903], ["Ga", 0.8333, 0.6667, 0.4903], ["Ga", 0.8333, 0.1667, 0.4903], ["N", 0.1667, 0.6667, 0.4766], ["N", 0.3333, 1.0, 0.4766], ["N", 0.1667, 0.1667, 0.4766], ["N", 0.3333, 0.5, 0.4766], ["N", 0.5, 0.8333, 0.4766], ["N", 0.5, 0.3333, 0.4766], ["N", 0.6667, 0.6667, 0.4766], ["N", 0.8333, 1.0, 0.4766], ["N", 0.6667, 0.1667, 0.4766], ["N", 0.8333, 0.5, 0.4766], ["N", 0.0, 0.8333, 0.4766], ["N", 1.0, 0.3333, 0.4766], ["Ga", 0.1667, 0.6667, 0.4346], ["Ga", 0.3333, 1.0, 0.4346], ["Ga", 0.1667, 0.1667, 0.4346], ["Ga", 0.3333, 0.5, 0.4346], ["Ga", 0.5, 0.8333, 0.4346], ["Ga", 0.5, 0.3333, 0.4346], ["Ga", 0.6667, 0.6667, 0.4346], ["Ga", 0.8333, 1.0, 0.4346], ["Ga", 0.6667, 0.1667, 0.4346], ["Ga", 0.8333, 0.5, 0.4346], ["Ga", 0.0, 0.8333, 0.4346], ["Ga", 1.0, 0.3333, 0.4346], ["N", 0.0, 0.5, 0.4209], ["N", 0.1667, 0.8333, 0.4209], ["N", 0.0, 0.0, 0.4209], ["N", 0.1667, 0.3333, 0.4209], ["N", 0.3333, 0.6667, 0.4209], ["N", 0.3333, 0.1667, 0.4209], ["N", 0.5, 0.5, 0.4209], ["N", 0.6667, 0.8333, 0.4209], ["N", 0.5, 0.0, 0.4209], ["N", 0.6667, 0.3333, 0.4209], ["N", 0.8333, 0.6667, 0.4209], ["N", 0.8333, 0.1667, 0.4209], ["Ga", 0.0, 0.5, 0.3789], ["Ga", 0.1667, 0.8333, 0.3789], ["Ga", 0.0, 0.0, 0.3789], ["Ga", 0.1667, 0.3333, 0.3789], ["Ga", 0.3333, 0.6667, 0.3789], ["Ga", 0.3333, 0.1667, 0.3789], ["Ga", 0.5, 0.5, 0.3789], ["Ga", 0.6667, 0.8333, 0.3789], ["Ga", 0.5, 0.0, 0.3789], ["Ga", 0.6667, 0.3333, 0.3789], ["Ga", 0.8333, 0.6667, 0.3789], ["Ga", 0.8333, 0.1667, 0.3789], ["N", 0.1667, 0.6667, 0.3652], ["N", 0.3333, 1.0, 0.3652], ["N", 0.1667, 0.1667, 0.3652], ["N", 0.3333, 0.5, 0.3652], ["N", 0.5, 0.8333, 0.3652], ["N", 0.5, 0.3333, 0.3652], ["N", 0.6667, 0.6667, 0.3652], ["N", 0.8333, 1.0, 0.3652], ["N", 0.6667, 0.1667, 0.3652], ["N", 0.8333, 0.5, 0.3652], ["N", 0.0, 0.8333, 0.3652], ["N", 1.0, 0.3333, 0.3652], ["H", 0.3333, 1.0, 0.3433], ["H", 0.1667, 0.1667, 0.3433], ["H", 0.3333, 0.5, 0.3433], ["H", 0.5, 0.8333, 0.3433], ["H", 0.6667, 0.6667, 0.3433], ["H", 0.6667, 0.1667, 0.3433], ["H", 0.8333, 0.5, 0.3433], ["H", 0.0, 0.8333, 0.3433], ["H", 1.0, 0.3333, 0.3433], ["Ga", 0.0095, 0.5085, 0.9996], ["Ga", 0.1693, 0.8361, 0.0013], ["Ga", 0.9944, 0.9976, 0.0018], ["Ga", 0.1681, 0.3388, 0.0014], ["Ga", 0.3356, 0.6725, 0.0003], ["Ga", 0.3403, 0.1774, 0.9984], ["Ga", 0.5056, 0.5114, 0.0018], ["Ga", 0.6651, 0.8438, 0.0024], ["Ga", 0.4998, 0.0095, 0.9983], ["Ga", 0.6773, 0.3401, 0.9982], ["Ga", 0.8332, 0.6662, 0.9978], ["Ga", 0.837, 0.1722, 0.0047], ["N", 0.1713, 0.6706, 0.0153], ["N", 0.3319, 0.0086, 0.0135], ["N", 0.1663, 0.1675, 0.012], ["N", 0.335, 0.5052, 0.0146], ["N", 0.4977, 0.8412, 0.0139], ["N", 0.5085, 0.3418, 0.0126], ["N", 0.6714, 0.6771, 0.0134], ["N", 0.8339, 0.0025, 0.0163], ["N", 0.6695, 0.173, 0.014], ["N", 0.8404, 0.5057, 0.013], ["N", 0.9984, 0.8333, 0.0131], ["N", 0.005, 0.3413, 0.0146], ["Ga", 0.1672, 0.6667, 0.0562], ["Ga", 0.3333, 0.0012, 0.0553], ["Ga", 0.1672, 0.1665, 0.0553], ["Ga", 0.3335, 0.5013, 0.0562], ["Ga", 0.4989, 0.8345, 0.0558], ["Ga", 0.5015, 0.3339, 0.0552], ["Ga", 0.6682, 0.6683, 0.0557], ["Ga", 0.8334, 0.9998, 0.0572], ["Ga", 0.6658, 0.1674, 0.0558], ["Ga", 0.8344, 0.5007, 0.0551], ["Ga", 0.9995, 0.8324, 0.0554], ["Ga", 0.0014, 0.3355, 0.0564], ["N", 0.0, 0.5, 0.0694], ["N", 0.1667, 0.8333, 0.0694], ["N", 0.0, 0.0, 0.0694], ["N", 0.1667, 0.3333, 0.0694], ["N", 0.3333, 0.6667, 0.0694], ["N", 0.3333, 0.1667, 0.0694], ["N", 0.5, 0.5, 0.0694], ["N", 0.6667, 0.8333, 0.0694], ["N", 0.5, 0.0, 0.0694], ["N", 0.6667, 0.3333, 0.0694], ["N", 0.8333, 0.6667, 0.0694], ["N", 0.8333, 0.1667, 0.0694], ["Ga", 0.0, 0.5, 0.1114], ["Ga", 0.1667, 0.8333, 0.1114], ["Ga", 0.0, 0.0, 0.1114], ["Ga", 0.1667, 0.3333, 0.1114], ["Ga", 0.3333, 0.6667, 0.1114], ["Ga", 0.3333, 0.1667, 0.1114], ["Ga", 0.5, 0.5, 0.1114], ["Ga", 0.6667, 0.8333, 0.1114], ["Ga", 0.5, 0.0, 0.1114], ["Ga", 0.6667, 0.3333, 0.1114], ["Ga", 0.8333, 0.6667, 0.1114], ["Ga", 0.8333, 0.1667, 0.1114], ["N", 0.1667, 0.6667, 0.1251], ["N", 0.3333, 1.0, 0.1251], ["N", 0.1667, 0.1667, 0.1251], ["N", 0.3333, 0.5, 0.1251], ["N", 0.5, 0.8333, 0.1251], ["N", 0.5, 0.3333, 0.1251], ["N", 0.6667, 0.6667, 0.1251], ["N", 0.8333, 1.0, 0.1251], ["N", 0.6667, 0.1667, 0.1251], ["N", 0.8333, 0.5, 0.1251], ["N", 0.0, 0.8333, 0.1251], ["N", 1.0, 0.3333, 0.1251], ["Ga", 0.1667, 0.6667, 0.1671], ["Ga", 0.3333, 1.0, 0.1671], ["Ga", 0.1667, 0.1667, 0.1671], ["Ga", 0.3333, 0.5, 0.1671], ["Ga", 0.5, 0.8333, 0.1671], ["Ga", 0.5, 0.3333, 0.1671], ["Ga", 0.6667, 0.6667, 0.1671], ["Ga", 0.8333, 1.0, 0.1671], ["Ga", 0.6667, 0.1667, 0.1671], ["Ga", 0.8333, 0.5, 0.1671], ["Ga", 0.0, 0.8333, 0.1671], ["Ga", 1.0, 0.3333, 0.1671], ["N", 0.0, 0.5, 0.1808], ["N", 0.1667, 0.8333, 0.1808], ["N", 0.0, 0.0, 0.1808], ["N", 0.1667, 0.3333, 0.1808], ["N", 0.3333, 0.6667, 0.1808], ["N", 0.3333, 0.1667, 0.1808], ["N", 0.5, 0.5, 0.1808], ["N", 0.6667, 0.8333, 0.1808], ["N", 0.5, 0.0, 0.1808], ["N", 0.6667, 0.3333, 0.1808], ["N", 0.8333, 0.6667, 0.1808], ["N", 0.8333, 0.1667, 0.1808], ["Ga", 0.0, 0.5, 0.2228], ["Ga", 0.1667, 0.8333, 0.2228], ["Ga", 0.0, 0.0, 0.2228], ["Ga", 0.1667, 0.3333, 0.2228], ["Ga", 0.3333, 0.6667, 0.2228], ["Ga", 0.3333, 0.1667, 0.2228], ["Ga", 0.5, 0.5, 0.2228], ["Ga", 0.6667, 0.8333, 0.2228], ["Ga", 0.5, 0.0, 0.2228], ["Ga", 0.6667, 0.3333, 0.2228], ["Ga", 0.8333, 0.6667, 0.2228], ["Ga", 0.8333, 0.1667, 0.2228], ["N", 0.1667, 0.6667, 0.2365], ["N", 0.3333, 1.0, 0.2365], ["N", 0.1667, 0.1667, 0.2365], ["N", 0.3333, 0.5, 0.2365], ["N", 0.5, 0.8333, 0.2365], ["N", 0.5, 0.3333, 0.2365], ["N", 0.6667, 0.6667, 0.2365], ["N", 0.8333, 1.0, 0.2365], ["N", 0.6667, 0.1667, 0.2365], ["N", 0.8333, 0.5, 0.2365], ["N", 0.0, 0.8333, 0.2365], ["N", 1.0, 0.3333, 0.2365], ["H", 0.3333, 1.0, 0.2584], ["H", 0.1667, 0.1667, 0.2584], ["H", 0.3333, 0.5, 0.2584], ["H", 0.5, 0.8333, 0.2584], ["H", 0.6667, 0.6667, 0.2584], ["H", 0.6667, 0.1667, 0.2584], ["H", 0.8333, 0.5, 0.2584], ["H", 0.0, 0.8333, 0.2584], ["H", 1.0, 0.3333, 0.2584], ["Y", 0.8962, 0.2332, 0.8239], ["O", 0.518, 0.9272, 0.7666], ["Y", 0.5229, 0.734, 0.9287], ["N", 0.3313, 0.4555, 0.8006], ["O", 0.1051, 0.9884, 0.78], ["O", 0.8144, 0.4942, 0.712], ["Y", 0.2967, 0.2499, 0.7791], ["Y", 0.5843, 0.1261, 0.7955], ["O", 0.1153, 0.3982, 0.8384], ["O", 0.361, 0.434, 0.9158], ["O", 0.8508, 0.0878, 0.9185], ["O", 0.8414, 0.2749, 0.7121], ["O", 0.1955, 0.3539, 0.961], ["O", 0.1557, 0.01, 0.8648], ["O", 0.617, 0.1712, 0.892], ["Si", 0.752, 0.707, 0.8454], ["O", 0.8965, 0.8021, 0.8638], ["O", 0.978, 0.4131, 0.789], ["Y", 0.1732, 0.1055, 0.6648], ["O", 0.4315, 0.1695, 0.8442], ["O", 0.0597, 0.5205, 0.9603], ["Si", 0.4344, 0.2689, 0.7166], ["O", 0.1265, 0.2155, 0.9035], ["O", 0.6572, 0.8983, 0.9629], ["O", 0.527, 0.6434, 0.7614], ["O", 0.4954, 0.0664, 0.9627], ["O", 0.7615, 0.081, 0.7941], ["Si", 0.9804, 0.759, 0.6559], ["Y", 0.5172, 0.2074, 0.9312], ["Y", 0.4876, 0.7638, 0.8519], ["O", 0.8864, 0.7562, 0.6833], ["Si", 0.2829, 0.3077, 0.8919], ["O", 0.5314, 0.8837, 0.8978], ["O", 0.6564, 0.3316, 0.6411], ["Y", 0.0426, 0.7256, 0.8876], ["Y", 0.8741, 0.6878, 0.7343], ["O", 0.6442, 0.9685, 0.6861], ["O", 0.1524, 0.29, 0.6455], ["Y", 0.9059, 0.551, 0.8077], ["O", 0.3607, 0.9791, 0.8856], ["O", 0.1646, 0.2045, 0.8181], ["O", 0.8525, 0.6346, 0.6371], ["Si", 0.1823, 0.6807, 0.9481], ["Y", 0.687, 0.4977, 0.6705], ["O", 0.2965, 0.0106, 0.686], ["N", 0.7949, 0.1325, 0.6416], ["O", 0.2833, 0.6268, 0.865], ["O", 0.056, 0.7933, 0.8173], ["O", 0.7551, 0.8204, 0.9219], ["O", 0.647, 0.6322, 0.711], ["O", 0.7141, 0.3703, 0.9583], ["Si", 0.3957, 0.6131, 0.7852], ["O", 0.3552, 0.1695, 0.6386], ["O", 0.9961, 0.4595, 0.6408], ["O", 0.8885, 0.5517, 0.9126], ["O", 0.0281, 0.7078, 0.7666], ["Y", 0.7593, 0.8623, 0.694], ["O", 0.1606, 0.7994, 0.9635], ["Si", 0.3214, 0.0866, 0.8691], ["O", 0.3787, 0.5431, 0.7141], ["Y", 0.0298, 0.0578, 0.7371], ["Y", 0.5006, 0.1342, 0.6624], ["O", 0.7815, 0.8025, 0.8158], ["O", 0.3183, 0.3743, 0.86], ["O", 0.133, 0.2683, 0.7524], ["N", 0.6722, 0.2835, 0.7555], ["O", 0.7417, 0.5472, 0.7726], ["Si", 0.2393, 0.3657, 0.8292], ["O", 0.3648, 0.2529, 0.9587], ["Y", 0.329, 0.4736, 0.6709], ["O", 0.6741, 0.8427, 0.6424], ["O", 0.3268, 0.1226, 0.7357], ["N", 0.2855, 0.6517, 0.7671], ["N", 0.8091, 0.652, 0.9573], ["O", 0.2765, 0.6285, 0.6442], ["O", 0.5115, 0.9655, 0.6385], ["O", 0.3345, 0.6922, 0.9596], ["O", 0.1271, 0.4878, 0.6876], ["N", 0.5766, 0.2771, 0.7005], ["O", 0.4947, 0.7388, 0.8069], ["Si", 0.1217, 0.5115, 0.863], ["O", 0.5503, 0.9884, 0.8472], ["Si", 0.1213, 0.8472, 0.7858], ["Y", 0.0963, 0.4459, 0.752], ["O", 0.9158, 0.0736, 0.8499], ["Si", 0.8113, 0.013, 0.9494], ["Si", 0.3504, 0.3892, 0.9497], ["O", 0.0072, 0.8622, 0.9187], ["Si", 0.8752, 0.8047, 0.9395], ["N", 0.072, 0.9081, 0.6359], ["Si", 0.6125, 0.3894, 0.767], ["Si", 0.3518, 0.8257, 0.7616], ["Y", 0.6843, 0.8702, 0.7802], ["Si", 0.525, 0.0109, 0.8805], ["O", 0.9172, 0.9487, 0.962], ["O", 0.6231, 0.4293, 0.9144], ["O", 0.0889, 0.9031, 0.7228], ["O", 0.976, 0.075, 0.6919], ["Y", 0.0131, 0.9715, 0.8264], ["O", 0.3067, 0.8609, 0.7302], ["O", 0.5092, 0.2967, 0.7933], ["Y", 0.6309, 0.348, 0.8607], ["O", 0.188, 0.6964, 0.9145], ["O", 0.8722, 0.1627, 0.9667], ["O", 0.0514, 0.4156, 0.8906], ["Y", 0.9479, 0.2591, 0.6742], ["Si", 0.7623, 0.5057, 0.9349], ["Si", 0.2542, 0.9637, 0.7186], ["O", 0.0229, 0.5717, 0.8517], ["O", 0.7422, 0.3017, 0.8283], ["Si", 0.6585, 0.9796, 0.6516], ["O", 0.0896, 0.7042, 0.6656], ["N", 0.4866, 0.3961, 0.7432], ["Y", 0.9487, 0.0012, 0.8898], ["O", 0.6202, 0.6857, 0.8641], ["O", 0.3626, 0.2138, 0.8942], ["O", 0.3325, 0.2846, 0.6933], ["O", 0.4796, 0.5331, 0.9625], ["O", 0.8194, 0.8798, 0.7411], ["Si", 0.1234, 0.5778, 0.6602], ["Y", 0.0162, 0.3196, 0.9296], ["Si", 0.73, 0.3238, 0.7212], ["O", 0.2886, 0.8999, 0.7842], ["O", 0.7421, 0.5563, 0.8392], ["O", 0.5142, 0.5113, 0.6453], ["Si", 0.5076, 0.5556, 0.7316]]}, "structure_after_r2scan": {"lattice_angstrom": [[9.567, 5.524, 0.0], [-9.567, 5.524, 0.0], [0.0, 0.0, 46.631]], "sites_fractional": [["Ga", 0.9958, 0.4888, 0.6016], ["Ga", 0.1573, 0.8402, 0.6019], ["Ga", 0.0022, 0.9802, 0.6017], ["Ga", 0.163, 0.3203, 0.6048], ["Ga", 0.3254, 0.6589, 0.6038], ["Ga", 0.3395, 0.1659, 0.5999], ["Ga", 0.5005, 0.4945, 0.605], ["Ga", 0.6693, 0.8241, 0.6016], ["Ga", 0.4995, 0.9879, 0.5988], ["Ga", 0.666, 0.3283, 0.6012], ["Ga", 0.8332, 0.6541, 0.5978], ["Ga", 0.83, 0.1575, 0.6023], ["N", 0.1621, 0.6675, 0.5903], ["N", 0.3328, 0.993, 0.5878], ["N", 0.1647, 0.1567, 0.5889], ["N", 0.3295, 0.4923, 0.5908], ["N", 0.4969, 0.8182, 0.588], ["N", 0.5023, 0.3347, 0.5872], ["N", 0.6651, 0.6574, 0.5885], ["N", 0.8376, 0.9913, 0.5884], ["N", 0.6634, 0.1596, 0.5871], ["N", 0.8332, 0.4879, 0.5863], ["N", 0.9921, 0.8196, 0.5836], ["N", 0.0005, 0.3241, 0.5886], ["Ga", 0.166, 0.6674, 0.5471], ["Ga", 0.3329, 0.9989, 0.5458], ["Ga", 0.1658, 0.1659, 0.5466], ["Ga", 0.3329, 0.4985, 0.5476], ["Ga", 0.4993, 0.8303, 0.546], ["Ga", 0.501, 0.3348, 0.546], ["Ga", 0.6657, 0.6652, 0.5463], ["Ga", 0.8345, 0.9991, 0.5466], ["Ga", 0.6669, 0.1668, 0.5458], ["Ga", 0.8335, 0.4979, 0.5452], ["Ga", 0.9993, 0.8325, 0.5438], ["Ga", 0.0004, 0.3316, 0.5467], ["N", 0.0, 0.5, 0.5323], ["N", 0.1667, 0.8333, 0.5323], ["N", 0.0, 0.0, 0.5323], ["N", 0.1667, 0.3333, 0.5323], ["N", 0.3333, 0.6667, 0.5323], ["N", 0.3333, 0.1667, 0.5323], ["N", 0.5, 0.5, 0.5323], ["N", 0.6667, 0.8333, 0.5323], ["N", 0.5, 0.0, 0.5323], ["N", 0.6667, 0.3333, 0.5323], ["N", 0.8333, 0.6667, 0.5323], ["N", 0.8333, 0.1667, 0.5323], ["Ga", 0.0, 0.5, 0.4903], ["Ga", 0.1667, 0.8333, 0.4903], ["Ga", 0.0, 0.0, 0.4903], ["Ga", 0.1667, 0.3333, 0.4903], ["Ga", 0.3333, 0.6667, 0.4903], ["Ga", 0.3333, 0.1667, 0.4903], ["Ga", 0.5, 0.5, 0.4903], ["Ga", 0.6667, 0.8333, 0.4903], ["Ga", 0.5, 0.0, 0.4903], ["Ga", 0.6667, 0.3333, 0.4903], ["Ga", 0.8333, 0.6667, 0.4903], ["Ga", 0.8333, 0.1667, 0.4903], ["N", 0.1667, 0.6667, 0.4766], ["N", 0.3333, 1.0, 0.4766], ["N", 0.1667, 0.1667, 0.4766], ["N", 0.3333, 0.5, 0.4766], ["N", 0.5, 0.8333, 0.4766], ["N", 0.5, 0.3333, 0.4766], ["N", 0.6667, 0.6667, 0.4766], ["N", 0.8333, 1.0, 0.4766], ["N", 0.6667, 0.1667, 0.4766], ["N", 0.8333, 0.5, 0.4766], ["N", 0.0, 0.8333, 0.4766], ["N", 1.0, 0.3333, 0.4766], ["Ga", 0.1667, 0.6667, 0.4346], ["Ga", 0.3333, 1.0, 0.4346], ["Ga", 0.1667, 0.1667, 0.4346], ["Ga", 0.3333, 0.5, 0.4346], ["Ga", 0.5, 0.8333, 0.4346], ["Ga", 0.5, 0.3333, 0.4346], ["Ga", 0.6667, 0.6667, 0.4346], ["Ga", 0.8333, 1.0, 0.4346], ["Ga", 0.6667, 0.1667, 0.4346], ["Ga", 0.8333, 0.5, 0.4346], ["Ga", 0.0, 0.8333, 0.4346], ["Ga", 1.0, 0.3333, 0.4346], ["N", 0.0, 0.5, 0.4209], ["N", 0.1667, 0.8333, 0.4209], ["N", 0.0, 0.0, 0.4209], ["N", 0.1667, 0.3333, 0.4209], ["N", 0.3333, 0.6667, 0.4209], ["N", 0.3333, 0.1667, 0.4209], ["N", 0.5, 0.5, 0.4209], ["N", 0.6667, 0.8333, 0.4209], ["N", 0.5, 0.0, 0.4209], ["N", 0.6667, 0.3333, 0.4209], ["N", 0.8333, 0.6667, 0.4209], ["N", 0.8333, 0.1667, 0.4209], ["Ga", 0.0, 0.5, 0.3789], ["Ga", 0.1667, 0.8333, 0.3789], ["Ga", 0.0, 0.0, 0.3789], ["Ga", 0.1667, 0.3333, 0.3789], ["Ga", 0.3333, 0.6667, 0.3789], ["Ga", 0.3333, 0.1667, 0.3789], ["Ga", 0.5, 0.5, 0.3789], ["Ga", 0.6667, 0.8333, 0.3789], ["Ga", 0.5, 0.0, 0.3789], ["Ga", 0.6667, 0.3333, 0.3789], ["Ga", 0.8333, 0.6667, 0.3789], ["Ga", 0.8333, 0.1667, 0.3789], ["N", 0.1667, 0.6667, 0.3652], ["N", 0.3333, 1.0, 0.3652], ["N", 0.1667, 0.1667, 0.3652], ["N", 0.3333, 0.5, 0.3652], ["N", 0.5, 0.8333, 0.3652], ["N", 0.5, 0.3333, 0.3652], ["N", 0.6667, 0.6667, 0.3652], ["N", 0.8333, 1.0, 0.3652], ["N", 0.6667, 0.1667, 0.3652], ["N", 0.8333, 0.5, 0.3652], ["N", 0.0, 0.8333, 0.3652], ["N", 1.0, 0.3333, 0.3652], ["H", 0.3333, 1.0, 0.3433], ["H", 0.1667, 0.1667, 0.3433], ["H", 0.3333, 0.5, 0.3433], ["H", 0.5, 0.8333, 0.3433], ["H", 0.6667, 0.6667, 0.3433], ["H", 0.6667, 0.1667, 0.3433], ["H", 0.8333, 0.5, 0.3433], ["H", 0.0, 0.8333, 0.3433], ["H", 1.0, 0.3333, 0.3433], ["Ga", 0.0086, 0.5107, 0.9992], ["Ga", 0.1688, 0.8391, 0.0011], ["Ga", 0.9944, 0.0007, 0.0014], ["Ga", 0.1682, 0.3412, 0.0009], ["Ga", 0.335, 0.675, 0.0004], ["Ga", 0.3413, 0.1805, 0.9974], ["Ga", 0.5054, 0.5148, 0.0014], ["Ga", 0.6651, 0.8473, 0.0021], ["Ga", 0.5007, 0.0143, 0.9971], ["Ga", 0.6773, 0.3424, 0.9979], ["Ga", 0.8337, 0.67, 0.9983], ["Ga", 0.8373, 0.1757, 0.004], ["N", 0.1705, 0.6732, 0.0152], ["N", 0.3326, 0.0114, 0.0131], ["N", 0.1667, 0.17, 0.0118], ["N", 0.3345, 0.5076, 0.0146], ["N", 0.4977, 0.8446, 0.0136], ["N", 0.5088, 0.3453, 0.0124], ["N", 0.6707, 0.6803, 0.0136], ["N", 0.8343, 0.006, 0.016], ["N", 0.6699, 0.1755, 0.0139], ["N", 0.8407, 0.5085, 0.0132], ["N", 0.9988, 0.8372, 0.0133], ["N", 0.0055, 0.3441, 0.0144], ["Ga", 0.1669, 0.6668, 0.0561], ["Ga", 0.3336, 0.0018, 0.0549], ["Ga", 0.1674, 0.1668, 0.055], ["Ga", 0.3334, 0.5014, 0.056], ["Ga", 0.4988, 0.8351, 0.0555], ["Ga", 0.5017, 0.3344, 0.0548], ["Ga", 0.6678, 0.6685, 0.0556], ["Ga", 0.8334, 0.0002, 0.057], ["Ga", 0.6657, 0.1675, 0.0555], ["Ga", 0.8345, 0.5009, 0.055], ["Ga", 0.9996, 0.833, 0.0554], ["Ga", 0.0014, 0.3359, 0.0561], ["N", 0.0, 0.5, 0.0694], ["N", 0.1667, 0.8333, 0.0694], ["N", 0.0, 0.0, 0.0694], ["N", 0.1667, 0.3333, 0.0694], ["N", 0.3333, 0.6667, 0.0694], ["N", 0.3333, 0.1667, 0.0694], ["N", 0.5, 0.5, 0.0694], ["N", 0.6667, 0.8333, 0.0694], ["N", 0.5, 0.0, 0.0694], ["N", 0.6667, 0.3333, 0.0694], ["N", 0.8333, 0.6667, 0.0694], ["N", 0.8333, 0.1667, 0.0694], ["Ga", 0.0, 0.5, 0.1114], ["Ga", 0.1667, 0.8333, 0.1114], ["Ga", 0.0, 0.0, 0.1114], ["Ga", 0.1667, 0.3333, 0.1114], ["Ga", 0.3333, 0.6667, 0.1114], ["Ga", 0.3333, 0.1667, 0.1114], ["Ga", 0.5, 0.5, 0.1114], ["Ga", 0.6667, 0.8333, 0.1114], ["Ga", 0.5, 0.0, 0.1114], ["Ga", 0.6667, 0.3333, 0.1114], ["Ga", 0.8333, 0.6667, 0.1114], ["Ga", 0.8333, 0.1667, 0.1114], ["N", 0.1667, 0.6667, 0.1251], ["N", 0.3333, 1.0, 0.1251], ["N", 0.1667, 0.1667, 0.1251], ["N", 0.3333, 0.5, 0.1251], ["N", 0.5, 0.8333, 0.1251], ["N", 0.5, 0.3333, 0.1251], ["N", 0.6667, 0.6667, 0.1251], ["N", 0.8333, 1.0, 0.1251], ["N", 0.6667, 0.1667, 0.1251], ["N", 0.8333, 0.5, 0.1251], ["N", 0.0, 0.8333, 0.1251], ["N", 1.0, 0.3333, 0.1251], ["Ga", 0.1667, 0.6667, 0.1671], ["Ga", 0.3333, 1.0, 0.1671], ["Ga", 0.1667, 0.1667, 0.1671], ["Ga", 0.3333, 0.5, 0.1671], ["Ga", 0.5, 0.8333, 0.1671], ["Ga", 0.5, 0.3333, 0.1671], ["Ga", 0.6667, 0.6667, 0.1671], ["Ga", 0.8333, 1.0, 0.1671], ["Ga", 0.6667, 0.1667, 0.1671], ["Ga", 0.8333, 0.5, 0.1671], ["Ga", 0.0, 0.8333, 0.1671], ["Ga", 1.0, 0.3333, 0.1671], ["N", 0.0, 0.5, 0.1808], ["N", 0.1667, 0.8333, 0.1808], ["N", 0.0, 0.0, 0.1808], ["N", 0.1667, 0.3333, 0.1808], ["N", 0.3333, 0.6667, 0.1808], ["N", 0.3333, 0.1667, 0.1808], ["N", 0.5, 0.5, 0.1808], ["N", 0.6667, 0.8333, 0.1808], ["N", 0.5, 0.0, 0.1808], ["N", 0.6667, 0.3333, 0.1808], ["N", 0.8333, 0.6667, 0.1808], ["N", 0.8333, 0.1667, 0.1808], ["Ga", 0.0, 0.5, 0.2228], ["Ga", 0.1667, 0.8333, 0.2228], ["Ga", 0.0, 0.0, 0.2228], ["Ga", 0.1667, 0.3333, 0.2228], ["Ga", 0.3333, 0.6667, 0.2228], ["Ga", 0.3333, 0.1667, 0.2228], ["Ga", 0.5, 0.5, 0.2228], ["Ga", 0.6667, 0.8333, 0.2228], ["Ga", 0.5, 0.0, 0.2228], ["Ga", 0.6667, 0.3333, 0.2228], ["Ga", 0.8333, 0.6667, 0.2228], ["Ga", 0.8333, 0.1667, 0.2228], ["N", 0.1667, 0.6667, 0.2365], ["N", 0.3333, 1.0, 0.2365], ["N", 0.1667, 0.1667, 0.2365], ["N", 0.3333, 0.5, 0.2365], ["N", 0.5, 0.8333, 0.2365], ["N", 0.5, 0.3333, 0.2365], ["N", 0.6667, 0.6667, 0.2365], ["N", 0.8333, 1.0, 0.2365], ["N", 0.6667, 0.1667, 0.2365], ["N", 0.8333, 0.5, 0.2365], ["N", 0.0, 0.8333, 0.2365], ["N", 1.0, 0.3333, 0.2365], ["H", 0.3333, 1.0, 0.2584], ["H", 0.1667, 0.1667, 0.2584], ["H", 0.3333, 0.5, 0.2584], ["H", 0.5, 0.8333, 0.2584], ["H", 0.6667, 0.6667, 0.2584], ["H", 0.6667, 0.1667, 0.2584], ["H", 0.8333, 0.5, 0.2584], ["H", 0.0, 0.8333, 0.2584], ["H", 1.0, 0.3333, 0.2584], ["Y", 0.9254, 0.2351, 0.8191], ["O", 0.5453, 0.9291, 0.7616], ["Y", 0.516, 0.7492, 0.9291], ["N", 0.3526, 0.4659, 0.8016], ["O", 0.1365, 0.0044, 0.7795], ["O", 0.8296, 0.5046, 0.7098], ["Y", 0.3194, 0.2539, 0.782], ["Y", 0.6233, 0.1304, 0.7868], ["O", 0.1264, 0.4137, 0.8376], ["O", 0.3543, 0.4342, 0.9156], ["O", 0.8497, 0.0903, 0.9177], ["O", 0.8379, 0.2719, 0.7072], ["O", 0.1949, 0.357, 0.9608], ["O", 0.1479, 0.0166, 0.866], ["O", 0.611, 0.1858, 0.887], ["Si", 0.7672, 0.7041, 0.8415], ["O", 0.9047, 0.8006, 0.8614], ["O", 0.008, 0.4265, 0.7849], ["Y", 0.1855, 0.1078, 0.6656], ["O", 0.4005, 0.169, 0.8401], ["O", 0.06, 0.5242, 0.96], ["Si", 0.4479, 0.2742, 0.7169], ["O", 0.1204, 0.2168, 0.9022], ["O", 0.6562, 0.9068, 0.963], ["O", 0.5447, 0.6465, 0.7615], ["O", 0.4974, 0.0757, 0.9617], ["O", 0.7989, 0.0873, 0.787], ["Si", 0.9892, 0.7633, 0.6557], ["Y", 0.5216, 0.2189, 0.9292], ["Y", 0.5048, 0.7761, 0.8514], ["O", 0.8964, 0.7616, 0.6831], ["Si", 0.2795, 0.3084, 0.8918], ["O", 0.5386, 0.9003, 0.896], ["O", 0.6656, 0.3418, 0.6402], ["Y", 0.0322, 0.7191, 0.8884], ["Y", 0.9002, 0.6977, 0.7337], ["O", 0.6494, 0.9644, 0.6858], ["O", 0.1637, 0.2947, 0.6456], ["Y", 0.9444, 0.5661, 0.8056], ["O", 0.3599, 0.983, 0.8817], ["O", 0.1605, 0.2173, 0.8163], ["O", 0.8613, 0.6399, 0.6368], ["Si", 0.1798, 0.685, 0.9481], ["Y", 0.6932, 0.5067, 0.6701], ["O", 0.3168, 0.0177, 0.6849], ["N", 0.7986, 0.1307, 0.6414], ["O", 0.3022, 0.6341, 0.8652], ["O", 0.0924, 0.8104, 0.8164], ["O", 0.7455, 0.8199, 0.9221], ["O", 0.6385, 0.6303, 0.7083], ["O", 0.7227, 0.3728, 0.9588], ["Si", 0.4184, 0.624, 0.7861], ["O", 0.3638, 0.172, 0.6383], ["O", 0.0042, 0.4617, 0.641], ["O", 0.8786, 0.5494, 0.9133], ["O", 0.0585, 0.7272, 0.7654], ["Y", 0.7723, 0.8678, 0.6945], ["O", 0.1548, 0.8017, 0.9633], ["Si", 0.3142, 0.0909, 0.8683], ["O", 0.3695, 0.5297, 0.718], ["Y", 0.0501, 0.0651, 0.7373], ["Y", 0.5179, 0.1447, 0.6614], ["O", 0.8083, 0.8011, 0.8117], ["O", 0.318, 0.3752, 0.86], ["O", 0.1639, 0.2723, 0.7529], ["N", 0.6893, 0.2936, 0.7526], ["O", 0.7696, 0.5574, 0.7705], ["Si", 0.2482, 0.377, 0.8291], ["O", 0.3662, 0.2587, 0.9586], ["Y", 0.3375, 0.477, 0.6724], ["O", 0.6777, 0.8412, 0.6416], ["O", 0.3518, 0.1252, 0.7356], ["N", 0.31, 0.6627, 0.7675], ["N", 0.8101, 0.6581, 0.9583], ["O", 0.2832, 0.6284, 0.6441], ["O", 0.5162, 0.9659, 0.6384], ["O", 0.3329, 0.7003, 0.96], ["O", 0.1363, 0.4923, 0.688], ["N", 0.5883, 0.2907, 0.6988], ["O", 0.5203, 0.7551, 0.8063], ["Si", 0.1382, 0.5258, 0.8631], ["O", 0.5561, 0.9981, 0.8444], ["Si", 0.1551, 0.8649, 0.785], ["Y", 0.1409, 0.458, 0.7495], ["O", 0.914, 0.0663, 0.847], ["Si", 0.8108, 0.0183, 0.9489], ["Si", 0.3517, 0.3948, 0.9495], ["O", 0.9963, 0.8608, 0.9177], ["Si", 0.868, 0.8063, 0.9394], ["N", 0.0791, 0.912, 0.6356], ["Si", 0.6373, 0.4011, 0.7665], ["Si", 0.3767, 0.8329, 0.7593], ["Y", 0.709, 0.8685, 0.7785], ["Si", 0.5263, 0.0218, 0.8773], ["O", 0.914, 0.9518, 0.9616], ["O", 0.6093, 0.4409, 0.9206], ["O", 0.1106, 0.9146, 0.7209], ["O", 0.9883, 0.0811, 0.6922], ["Y", 0.0283, 0.9752, 0.8256], ["O", 0.3239, 0.8616, 0.7281], ["O", 0.5464, 0.315, 0.795], ["Y", 0.624, 0.3315, 0.8456], ["O", 0.1898, 0.7039, 0.9145], ["O", 0.8735, 0.1682, 0.9661], ["O", 0.0643, 0.4313, 0.8906], ["Y", 0.9567, 0.2589, 0.673], ["Si", 0.7581, 0.5098, 0.9368], ["Si", 0.2759, 0.9701, 0.7176], ["O", 0.0426, 0.588, 0.8509], ["O", 0.7631, 0.2927, 0.8215], ["Si", 0.6621, 0.9769, 0.6515], ["O", 0.0987, 0.7081, 0.665], ["N", 0.502, 0.3995, 0.7441], ["Y", 0.9441, 0.0002, 0.8882], ["O", 0.6314, 0.6851, 0.8578], ["O", 0.3576, 0.2134, 0.8941], ["O", 0.3403, 0.2869, 0.6945], ["O", 0.4755, 0.5412, 0.9627], ["O", 0.841, 0.8762, 0.7399], ["Si", 0.1313, 0.5803, 0.6604], ["Y", 0.0173, 0.3232, 0.9285], ["Si", 0.7423, 0.3344, 0.7182], ["O", 0.3221, 0.9172, 0.7813], ["O", 0.7625, 0.5557, 0.8351], ["O", 0.515, 0.5116, 0.6449], ["Si", 0.5124, 0.554, 0.7321]]}, "definitions": "The barrier for holes is the channel's valence edge less the insulator's, and that for electrons is the insulator's conduction edge less the channel's. By our own rule, the glass's valence edge passes over one filled level for every 20 anions, which in oxides usually puts it 0.2 to 0.7 eV under the highest, and with nitrogen can put it further. Its conduction edge passes over up to as many empty levels that are spread over fewer than ten atoms.", "run_times": ["r²SCAN and HSE06 on the channel's crystal (4 atoms): 11 s on 16 vCPUs (Intel Xeon).", "melt, quench and vibrations of the glass with PET-MAD, 6 runs (112 atoms): 2,660 to 3,033 s each on 4 vCPUs (AMD EPYC).", "r²SCAN relaxation of the glass in the DFT code, 6 runs (112 atoms): 192 to 630 s each on 16 vCPUs (AMD EPYC, Intel Xeon).", "levels of the glass in the DFT code, once with HSE06 and twice with dielectric-dependent PBE0, 6 runs (112 atoms): 183 to 418 s each on 16 vCPUs (AMD EPYC, Intel Xeon).", "melt and quench of the insulator on the channel with PET-MAD, 10 runs (294 atoms): 1,154 to 3,158 s each on 16 vCPUs (AMD EPYC, Intel Xeon).", "r²SCAN relaxation of the stack in the DFT code, 10 runs (384 atoms): 391 to 942 s each on 16 vCPUs (AMD EPYC, Intel Xeon)."]}